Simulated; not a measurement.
{"formula": "RbOH·3H2O", "space_group": "P2_1/c", "property": "band gap", "method": {"name": "HSE06, without phonons or spin–orbit coupling, but for the values that name the coupling", "program": "dft"}, "caution": "The crystal's structure or ground state is in some doubt; see the notes after the results.", "structure": {"cell": {"a": 7.993, "b": 5.637, "c": 12.22, "beta": 123.58}, "sites": [["Rb", "4e", 0.1702, 0.1535, 0.2429], ["O", "4e", 0.0335, 0.7044, 0.1158], ["O", "4e", 0.2643, 0.6894, 0.4235], ["O", "4e", 0.309, 0.4488, 0.1015], ["O", "4e", 0.4894, 0.0524, 0.1516], ["H", "4e", 0.0929, 0.1611, 0.4677], ["H", "4e", 0.1383, 0.6211, 0.1111], ["H", "4e", 0.3249, 0.5546, 0.0453], ["H", "4e", 0.3316, 0.6058, 0.5083], ["H", "4e", 0.3447, 0.6429, 0.3882], ["H", "4e", 0.421, 0.286, 0.6311], ["H", "4e", 0.4405, 0.5237, 0.2511]], "relaxed_in": "r²SCAN+rVV10", "starting_structure": "a guess, made by putting other elements into another crystal's structure, and relaxing or resizing it with learned potentials"}, "values": {"band_gap_eV": 6.43, "gap_type": "direct", "valence_top_at": "Γ", "conduction_bottom_at": "Γ", "least_direct_gap_eV": 6.43, "band_gap_with_spin_orbit_eV": 6.43}, "ground_state": {"method": "r²SCAN+rVV10", "program": "dft", "energy_above_hull_meV_per_atom": 5, "band_gap_eV": 5.22, "magnetic_order": "none"}, "notes_on_the_results": {"notes": ["Spin–orbit coupling doesn't change the gap in r²SCAN on this structure, and so is taken not to change HSE06's.", "The remaining notes are on the crystal's structure and ground state.", "The crystal's relaxation moved far from the starting structure."], "on_the_method": {"known_error": "In our tests on 19 crystals other than halides to which it gave over 6 eV, HSE06 missed the measured gap, mostly an edge of absorption, by 0.65 eV on average, and was usually too narrow."}}, "run_times": {"this_property": ["HSE06 single point with band energies (48 atoms, 18 k-points, bands at 7 k-points): 14 s on 16 vCPUs (AMD EPYC).", "r²SCAN single point, 2 runs (48 atoms): 4 s (24 k-points) and 9 s (90 k-points) on 16 vCPUs (AMD EPYC).", "r²SCAN single point with band energies, 2 runs (48 atoms, 24 k-points): 10 s (bands at 20 k-points) and 19 s (bands at 72 k-points) on 16 vCPUs (AMD EPYC).", "r²SCAN+SOC single point with band energies (48 atoms, 24 k-points, with a search for the band edges over many further k-points): 20 s on 16 vCPUs (AMD EPYC).", "Together these used 20 vCPU-minutes.", "Of these, the runs added for a study of the band edges with spin–orbit coupling (methods run: r²SCAN, r²SCAN+SOC) used 17 vCPU-minutes.", "A calculation may also rest on runs that weren't added for it."]}}